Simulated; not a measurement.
{"film": "amorphous InGaZnO₄ of low density (4.75 g/cm³)", "defect": "one added H", "series": "Added H atoms in amorphous InGaZnO₄ of low density (4.75 g/cm³), from site to site", "method": "Plane-wave PAW DFT in our DFT code, at the one k-point (¼, ¼, ¼) and at the film's own fixed lattice. r²SCAN found the structures, with the middle of a smooth cutoff at 330 eV in the searches and then at 540 eV. HSE06, DD-PBE0 and HISS are single points at those structures, at 510 eV. DD-PBE0 has 1/ε∞ = 0.337 of exact exchange, by the film's calculated ε∞, and HISS is a double range-separated hybrid. An even number of electrons was relaxed without spin, and then tested for a lower magnetic state in r²SCAN, but in the hybrids only at saddles with a narrow gap. \"HSE06, relaxed\" is no single point, but has each structure converged again in HSE06. At each charge DFT relaxed starting structures about the site, and for a full shell that stayed there a learned potential proposed more. The lowest form at the site was taken, which needn't be the lowest in the cell. Where hops were searched, it then settled, step by step, into any lower minimum that it reaches with its electrons kept, either over less than 0.2 eV or, if that minimum is no hop away, by a way no higher than its lowest hop. Values are for the settled form unless they say otherwise. H was searched throughout one sphere, of radius 3.5 Å about an O, so its forms lie at different places. At +1 it's a hydroxyl. At −1 it was searched as H⁻ on metal, and separately as a hydroxyl beside two electrons that metals trap within 4.2 Å of the H, and a level takes the lower of those in each method unless it says otherwise. That second search mostly began by drawing two metals together as the O between them made way. It had no learned potential, hops or settling, so how fast its form arises is unknown, and charge 0 wasn't started from it. A hop moves an O or H by over 1.5 Å to another site, or changes what an H is bonded to. It keeps any trapped electrons at every minimum and saddle on its way, and in r²SCAN has a barrier back of at least 0.15 eV. Its barrier is r²SCAN's highest saddle over the start, with no zero-point energy or correction for images. Where it has several, those within 0.1 eV of that one were tested too, and some lower ones, as where its prefactor is large. Its rate adds the waiting time over any of them that lengthens the wait by a quarter or more in some method. An untested one may still be the slowest. A rate is along that one way, and counts no time in any minimum but the start. A hop's end may fall further. A single hop may be undone, so these aren't the activation energies of diffusion. Climbing-image nudged elastic bands (NEBs) ran towards the likeliest neighbouring minima. A saddle was sought at each hump, and any that converged was relaxed down both sides, until saddles, or NEBs with no hump, joined the two ends, or a few rounds had run. The lowest hops found are given, with each sort of end in turn. Rates are from harmonic transition-state theory with quantum modes and no thermal expansion, times Skodje and Truhlar's tunnelling factor for a parabolic barrier. A prefactor is one saddle's rate divided by exp(−barrier/kT), so it includes the zero-point energy, which the barrier leaves out. Every method's rate has r²SCAN's prefactor, in which any other mode within 15 cm⁻¹ of zero counts as 15. The modes are the whole cell's, at the lower cutoff. Structures and charges are r²SCAN's. In, Ga and Zn count as bonded to O within 2.65, 2.35 and 2.5 Å, and to H within 2.45, 2.2 and 2.25. A bond to O is broken or made if it passes that by 0.15 Å on both sides. Coordinates are in Å from the O, the vacant site, the H or the middle of two H.", "film's_making": "The film is modelled by 8 cubic, periodic and stoichiometric cells of 168 atoms, with no surface and no hydrogen of their own. A learned potential cooled each from a melt, at 10 K/ps from 1,900 to 700 K, in a swollen box that it then released, which left it less dense, with wider voids. r²SCAN relaxed the cells to zero pressure, though a cube keeps a shear stress of about 1 GPa, and aged them: it put a vacancy (neutral, and +2) or a proton at each O, or a hydride beside each metal atom, relaxed, undid that and relaxed again, and kept any form that was over 0.04 eV lower with no O–O or metal–metal bond. A wider search can still find lower ones. A sputtered or ALD film isn't made so, and its structure may differ.", "known_errors": "At 34 sites r²SCAN's search was repeated with twice the effort and another seed. Of their 50 lowest barriers, 37 stayed within 0.05 eV. The rest moved by a median of 24%, and three several-fold, mostly as the defect began in another form. At the full cutoff and with opposite finite differences, 12 hops' r²SCAN prefactors moved by 0.08 of a decade (root mean square; 20%), but the harmonic approximation itself wasn't tested. Converged again in cells eight times as large, in r²SCAN at the lower cutoff, 61 barriers moved by 0.10 eV (root mean square; 12% of their mean), and most where the defect rearranges the film widely. Nine more had saddles whose filled level lay over r²SCAN's conduction edge or within 0.3 eV of it, and at least four of those ionised. Even with their electrons kept at the defect, the nine fell by 25% on average (17% in HSE06 at those structures), and two by over 75%. At the same structures, 31 r²SCAN barriers differed in VASP by 0.05 eV (root mean square; 6%). Against the RPA at the same structures, 36 barriers of defects with H were on average 12% lower in r²SCAN, and 7 to 8% in HSE06 and DD-PBE0, while HISS's scattered by 12%. For 24 of bare vacancies, the root mean square difference was 5% in HSE06 and DD-PBE0, 10% in r²SCAN and 14% in HISS. ", "lab_check": "We found no measurement of single hops in a film, or of H⁻'s, so only H⁺'s long-range diffusion was tested. For H⁺ in crystalline In₂O₃, HSE06's diffusivity at 450 °C was 6 times the measured one, within our bar of 30 times, but its activation energy was 44% (0.21 eV) too high, which misses our bar of 25%. In amorphous InGaZnO₄, HSE06's diffusivity (a geometric mean of eight cells) was off from four measured ones by a factor of 12 (from the logarithms' root mean square), within the bar of 30, being about 12 times too low at 100 °C and 19 times too high at 400. Its activation energy was 54% (0.44 eV) over the slope through those four, which misses the bar of 25%, and the other methods' were 46 to 68% over. The search was widened after the first comparison, in which HSE06 had a factor of 14 and 61%. The four are from one study, by way of a later paper's figure, of films rich in H whose ratio we took to be 1:1:1, and don't lie on one line: deuterium's slope up to 200 °C is 0.89 eV, and H's from 300 °C is 1.29. In crystalline ZnO, where we set no bar as measured slopes disagree, HSE06's diffusivity at 300 °C was about 85 times two measured ones, which traps may lower. Models of films' anneals and transistors' drift that were built on like calculations have missed their tests against measurements.", "cell": {"atoms": "In24 Ga24 Zn24 O96", "side_Å": 13.77, "film's_density_g/cm³": 4.75}, "site": "cell 5, site 116, an O that was chosen at random, apart from its cell's others", "charges": [{"charge": "+1", "start": {"hydrogen_is": "a hydroxyl", "hydrogen": [{"nearest_O_Å": 0.976, "next_O_Å": 2.03, "between_those_O_Å": 2.86, "nearest_O's_metals": "Ga at 2.04 Å (5 O), In at 2.26 Å (5 O), In at 2.42 Å (6 O)", "Bader_charge_e": 0.61}]}, "search": "17 relaxations at neighbouring places, 25 NEBs and 31 saddles", "hops": [{"hop": "the proton moves to another O", "saddles_on_the_way": 1, "H_moves_Å": [1.04], "film's_change": {"furthest_move": "O by 1.20 Å", "move_over_0.5_Å": "1 O", "bonds_broken": "1 In–O", "bonds_made": "1 In–O and 1 Ga–O"}, "saddle": {"its_unstable_mode_moves_most": "H", "hydrogen": [{"nearest_O_Å": 1.154, "next_O_Å": 1.33, "between_those_O_Å": 2.43, "nearest_O's_metals": "In at 2.08 Å (5 O), In at 2.19 Å (6 O), In at 2.23 Å (5 O)", "Bader_charge_e": 0.62}], "atoms_within_3.5_Å_of_the_moving_H_xyz": "H 0.00 0.00 0.00; O -1.12 -0.23 0.15; O 1.10 0.28 -0.70; In -0.87 -0.98 -1.90; O 1.83 -1.17 1.52; In -2.10 1.71 -0.38; O -1.18 1.08 -2.23; In 0.57 2.18 -1.71; Ga 2.82 -0.23 0.22; O 0.24 -2.79 -0.94; In -2.15 -1.07 1.74; Zn 1.63 -2.86 0.55; O -1.89 2.20 1.65; Ga 2.09 -0.51 -2.56; O -0.76 3.33 -0.50", "imaginary_wavenumber_cm⁻¹": 826}, "end": {"hydrogen_is": "a hydroxyl", "hydrogen": [{"nearest_O_Å": 0.977, "next_O_Å": 2.26, "between_those_O_Å": 2.78, "nearest_O's_metals": "In at 2.10 Å (5 O), In at 2.25 Å (6 O), In at 2.31 Å (5 O)", "Bader_charge_e": 0.62}]}, "end_over_the_start_eV": {"r²SCAN": 0.33, "HSE06": 0.41, "DD-PBE0": 0.44, "HISS": 0.51, "HSE06, relaxed": 0.39}, "barrier_eV": {"r²SCAN": 0.61, "HSE06": 0.67, "DD-PBE0": 0.73, "HISS": 0.81, "HSE06, relaxed": 0.66}, "barrier's_range_across_methods": {"eV": 0.2, "percent_of_their_mean": 29}, "zero-point_change_eV": -0.13, "rates": {"100 °C": {"prefactor_THz": 850.0, "log10_of_the_rate_per_second": {"r²SCAN": 6.7, "HSE06": 5.9, "DD-PBE0": 5.0, "HISS": 3.9, "HSE06, relaxed": 6.0}, "range_in_decades": 2.8, "H's_rate_over_D's": 4.2}, "250 °C": {"prefactor_THz": 250.0, "log10_of_the_rate_per_second": {"r²SCAN": 8.5, "HSE06": 7.9, "DD-PBE0": 7.3, "HISS": 6.5, "HSE06, relaxed": 8.0}, "range_in_decades": 2.0, "H's_rate_over_D's": 2.8}, "400 °C": {"prefactor_THz": 130.0, "log10_of_the_rate_per_second": {"r²SCAN": 9.6, "HSE06": 9.1, "DD-PBE0": 8.6, "HISS": 8.0, "HSE06, relaxed": 9.2}, "range_in_decades": 1.5, "H's_rate_over_D's": 2.3}}}, {"hop": "the proton moves to another O", "saddles_on_the_way": 1, "H_moves_Å": [1.48], "film's_change": {"furthest_move": "O by 0.33 Å", "bonds_made": "1 Ga–O"}, "saddle": {"its_unstable_mode_moves_most": "H", "hydrogen": [{"nearest_O_Å": 1.184, "next_O_Å": 1.3, "between_those_O_Å": 2.36, "nearest_O's_metals": "Ga at 1.91 Å (4 O), Zn at 1.99 Å (4 O), Ga at 2.13 Å (5 O)", "Bader_charge_e": 0.62}], "atoms_within_3.5_Å_of_the_moving_H_xyz": "H 0.00 0.00 0.00; O 0.54 -0.92 0.52; O 0.16 0.97 -0.86; Ga 1.87 0.08 -0.81; Ga 1.51 -0.35 2.06; O 1.49 1.46 1.74; Zn 0.44 -2.69 -0.39; O -2.78 -0.23 -0.92; In 1.22 2.82 0.12; O 2.05 -0.95 -2.30; O 3.26 -0.51 0.35; O -0.92 -2.64 -1.86; O 2.77 1.75 -1.02; In -0.48 2.32 -2.52", "imaginary_wavenumber_cm⁻¹": 1096}, "end": {"hydrogen_is": "a hydroxyl", "hydrogen": [{"nearest_O_Å": 0.976, "next_O_Å": 2.12, "between_those_O_Å": 2.64, "nearest_O's_metals": "Ga at 2.00 Å (5 O), Zn at 2.03 Å (4 O), Ga at 2.15 Å (5 O)", "Bader_charge_e": 0.62}]}, "end_over_the_start_eV": {"r²SCAN": 0.6, "HSE06": 0.67, "DD-PBE0": 0.72, "HISS": 0.77, "HSE06, relaxed": 0.68}, "barrier_eV": {"r²SCAN": 0.86, "HSE06": 0.9, "DD-PBE0": 0.95, "HISS": 1.02, "HSE06, relaxed": 0.9}, "barrier's_range_across_methods": {"eV": 0.16, "percent_of_their_mean": 17}, "zero-point_change_eV": -0.13, "rates": {"100 °C": {"prefactor_THz": 1300.0, "log10_of_the_rate_per_second": {"r²SCAN": 3.5, "HSE06": 2.9, "DD-PBE0": 2.2, "HISS": 1.3, "HSE06, relaxed": 2.9}, "range_in_decades": 2.2, "H's_rate_over_D's": 4.8}, "250 °C": {"prefactor_THz": 330.0, "log10_of_the_rate_per_second": {"r²SCAN": 6.2, "HSE06": 5.8, "DD-PBE0": 5.3, "HISS": 4.7, "HSE06, relaxed": 5.8}, "range_in_decades": 1.5, "H's_rate_over_D's": 3.1}, "400 °C": {"prefactor_THz": 160.0, "log10_of_the_rate_per_second": {"r²SCAN": 7.8, "HSE06": 7.4, "DD-PBE0": 7.1, "HISS": 6.6, "HSE06, relaxed": 7.4}, "range_in_decades": 1.2, "H's_rate_over_D's": 2.4}}}, {"hop": "the proton moves to another O", "saddles_on_the_way": 1, "H_moves_Å": [2.58], "film's_change": {"furthest_move": "O by 1.48 Å", "move_over_0.5_Å": "5 O, 2 In and 1 Zn", "bonds_broken": "2 In–O, 1 Ga–O and 1 Zn–O", "bonds_made": "2 In–O, 1 Ga–O and 1 Zn–O"}, "saddle": {"its_unstable_mode_moves_most": "H", "hydrogen": [{"nearest_O_Å": 1.214, "next_O_Å": 1.26, "between_those_O_Å": 2.46, "nearest_O's_metals": "Zn at 1.92 Å (4 O), Zn at 2.02 Å (4 O), Zn at 2.03 Å (4 O)", "Bader_charge_e": 0.6}], "atoms_within_3.5_Å_of_the_moving_H_xyz": "H 0.00 0.00 0.00; O -0.04 -1.21 -0.04; O 0.05 1.24 -0.21; Ga 1.34 0.93 -1.65; In -1.78 0.92 -1.32; Zn 1.22 -1.45 1.52; O -0.11 0.09 -2.60; Zn -1.80 -1.94 0.23; O 2.61 0.28 -0.41; Zn 0.34 -1.90 -1.92; O 1.40 0.32 2.37; Ga 2.61 1.08 1.20; O -2.81 -0.92 -1.38; O -2.93 1.35 0.56; O -1.97 -1.42 2.20", "imaginary_wavenumber_cm⁻¹": 972}, "end": {"hydrogen_is": "a hydroxyl", "hydrogen": [{"nearest_O_Å": 0.988, "next_O_Å": 1.87, "between_those_O_Å": 2.85, "nearest_O's_metals": "Zn at 1.96 Å (4 O), Zn at 2.09 Å (4 O), Zn at 2.10 Å (4 O)", "Bader_charge_e": 0.59}]}, "end_over_the_start_eV": {"r²SCAN": 0.81, "HSE06": 0.78, "DD-PBE0": 0.71, "HISS": 0.71, "HSE06, relaxed": 0.77}, "barrier_eV": {"r²SCAN": 1.04, "HSE06": 1.03, "DD-PBE0": 0.98, "HISS": 0.99, "HSE06, relaxed": 1.02}, "barrier's_range_across_methods": {"eV": 0.07, "percent_of_their_mean": 6}, "zero-point_change_eV": -0.07, "rates": {"100 °C": {"prefactor_THz": 89.0, "log10_of_the_rate_per_second": {"r²SCAN": -0.1, "HSE06": 0.1, "DD-PBE0": 0.7, "HISS": 0.6, "HSE06, relaxed": 0.1}, "range_in_decades": 0.9, "H's_rate_over_D's": 4.9}, "250 °C": {"prefactor_THz": 30.0, "log10_of_the_rate_per_second": {"r²SCAN": 3.4, "HSE06": 3.6, "DD-PBE0": 4.1, "HISS": 3.9, "HSE06, relaxed": 3.6}, "range_in_decades": 0.6, "H's_rate_over_D's": 3.1}, "400 °C": {"prefactor_THz": 17.0, "log10_of_the_rate_per_second": {"r²SCAN": 5.4, "HSE06": 5.6, "DD-PBE0": 5.9, "HISS": 5.8, "HSE06, relaxed": 5.6}, "range_in_decades": 0.5, "H's_rate_over_D's": 2.4}}}]}, {"charge": "−1", "start": {"hydrogen_is": "H on metal", "hydrogen": [{"nearest_O_Å": 2.401, "its_metals": "Ga at 1.53 Å (3 O)", "Bader_charge_e": -0.33}]}, "search": "62 relaxations at neighbouring places, 20 NEBs and 21 saddles", "ionising": "It can give electrons to the conduction band, as it becomes a hydroxyl. In r²SCAN the lowest such way found has its top 1.06 eV over the start. That is only an upper bound, and has no rate, since the band lies well over its true edge at this k-point.", "hops": [{"hop": "H moves among the metals", "saddles_on_the_way": 2, "at_the_highest": "a rearrangement on the way", "H_moves_Å": [3.29], "film's_change": {"furthest_move": "Ga by 1.61 Å", "move_over_0.5_Å": "1 Ga, 1 In, 1 Zn and 1 O", "bonds_broken": "1 Zn–O", "bonds_made": "1 In–O, 1 Ga–O and 1 Zn–O"}, "saddle": {"its_unstable_mode_moves_most": "Ga", "hydrogen": [{"nearest_O_Å": 2.535, "its_metals": "In at 1.89 Å (4 O), Ga at 1.90 Å (4 O)", "Bader_charge_e": -0.45}], "moving_O's_metals": "Zn at 1.87 Å (4 O), In at 2.17 Å (5 O), In at 2.20 Å (6 O), Ga at 2.34 Å (4 O)", "atoms_within_3.5_Å_of_the_moving_O_xyz": "O 0.00 0.00 0.00; Zn 1.48 -0.90 -0.70; In -1.13 -0.07 1.85; In 0.11 2.19 -0.19; Ga -2.04 -0.08 -1.15; O -1.47 1.62 -1.50; O -2.51 -0.87 0.44; O -0.75 1.97 1.71; O 0.99 -0.56 -2.84; O 0.20 -1.39 2.83; O 1.92 2.18 -1.35; O -1.68 -1.08 -2.61; O 1.76 -2.69 -1.34; O 3.46 -0.13 -0.51", "imaginary_wavenumber_cm⁻¹": 112}, "end": {"hydrogen_is": "H on metal", "hydrogen": [{"nearest_O_Å": 2.364, "its_metals": "Ga at 1.72 Å (4 O), Zn at 2.12 Å (4 O), Ga at 2.19 Å (4 O)", "Bader_charge_e": -0.5}]}, "end_over_the_start_eV": {"r²SCAN": 0.49, "HSE06": 0.54, "DD-PBE0": 0.56, "HISS": 0.72, "HSE06, relaxed": 0.56}, "barrier_eV": {"r²SCAN": 0.77, "HSE06": 0.69, "DD-PBE0": 0.6, "HISS": 0.62, "HSE06, relaxed": 0.71}, "barrier's_range_across_methods": {"eV": 0.17, "percent_of_their_mean": 25}, "zero-point_change_eV": 0.02, "other_saddles_that_slow_it": [{"over_r²SCAN's_highest_eV": {"r²SCAN": -0.1, "HSE06": -0.01, "DD-PBE0": 0.09, "HISS": 0.23}, "imaginary_wavenumber_cm⁻¹": 54, "zero-point_change_eV": -0.02, "prefactor_THz": {"100 °C": 2.6, "250 °C": 2.1, "400 °C": 1.8}}], "rates": {"100 °C": {"prefactor_THz": 2.0, "log10_of_the_rate_per_second": {"r²SCAN": 1.9, "HSE06": 2.8, "DD-PBE0": 3.0, "HISS": 0.9, "HSE06, relaxed": 2.5}, "range_in_decades": 2.1, "H's_rate_over_D's": 1.3}, "250 °C": {"prefactor_THz": 2.1, "log10_of_the_rate_per_second": {"r²SCAN": 4.9, "HSE06": 5.4, "DD-PBE0": 5.6, "HISS": 4.1, "HSE06, relaxed": 5.2}, "range_in_decades": 1.5, "H's_rate_over_D's": 1.2}, "400 °C": {"prefactor_THz": 2.0, "log10_of_the_rate_per_second": {"r²SCAN": 6.5, "HSE06": 6.9, "DD-PBE0": 7.0, "HISS": 5.9, "HSE06, relaxed": 6.7}, "range_in_decades": 1.1, "H's_rate_over_D's": 1.2}}, "notes": ["Its rates, and H's over D's (in r²SCAN), count the other saddle given too, while the barrier and the prefactor beside them are those of r²SCAN's highest alone. A height over it is from single points at both saddles, as the search left them, with spin tested only at a narrow gap. Relaxed HSE06 takes HSE06's."]}, {"hop": "H moves among the metals", "saddles_on_the_way": 3, "H_moves_Å": [4.1], "film's_change": {"furthest_move": "O by 1.93 Å", "move_over_0.5_Å": "4 O, 1 Ga, 1 In and 1 Zn", "bonds_broken": "2 In–O and 1 Zn–O", "bonds_made": "2 In–O, 1 Ga–O and 1 Zn–O"}, "saddle": {"its_unstable_mode_moves_most": "H", "hydrogen": [{"nearest_O_Å": 2.432, "its_metals": "In at 1.84 Å (5 O), Ga at 2.14 Å (4 O)", "Bader_charge_e": -0.42}], "atoms_within_3.5_Å_of_the_moving_H_xyz": "H 0.00 0.00 0.00; In 1.02 -0.86 1.26; Ga 0.97 -1.15 -1.53; O 0.22 -2.40 -0.30; O 1.25 0.67 -2.08; O 2.12 0.94 1.26; O 2.61 -1.07 -0.52; In 2.74 1.15 -0.67; Ga -1.55 -2.63 -0.03; O 0.01 -0.55 3.10; O -2.75 -1.55 -0.99", "imaginary_wavenumber_cm⁻¹": 89}, "end": {"hydrogen_is": "H on metal", "hydrogen": [{"nearest_O_Å": 2.611, "its_metals": "In at 1.91 Å (4 O), In at 2.03 Å (5 O)", "Bader_charge_e": -0.45}]}, "end_over_the_start_eV": {"r²SCAN": 0.03, "HSE06": -0.02, "DD-PBE0": -0.04, "HISS": 0.04, "HSE06, relaxed": 0.0}, "barrier_eV": {"r²SCAN": 0.87, "HSE06": 0.88, "DD-PBE0": 0.88, "HISS": 1.02, "HSE06, relaxed": 0.91}, "barrier's_range_across_methods": {"eV": 0.14, "percent_of_their_mean": 16}, "zero-point_change_eV": -0.03, "rates": {"100 °C": {"prefactor_THz": 2.8, "log10_of_the_rate_per_second": {"r²SCAN": 0.6, "HSE06": 0.6, "DD-PBE0": 0.5, "HISS": -1.3, "HSE06, relaxed": 0.2}, "range_in_decades": 1.9, "H's_rate_over_D's": 1.3}, "250 °C": {"prefactor_THz": 2.1, "log10_of_the_rate_per_second": {"r²SCAN": 3.9, "HSE06": 3.9, "DD-PBE0": 3.8, "HISS": 2.5, "HSE06, relaxed": 3.6}, "range_in_decades": 1.4, "H's_rate_over_D's": 1.2}, "400 °C": {"prefactor_THz": 1.9, "log10_of_the_rate_per_second": {"r²SCAN": 5.7, "HSE06": 5.7, "DD-PBE0": 5.7, "HISS": 4.7, "HSE06, relaxed": 5.5}, "range_in_decades": 1.1, "H's_rate_over_D's": 1.2}}}], "notes": ["The search also has a saddle that r²SCAN converged from a structure to which HSE06 had carried a higher one."]}], "note_on_the_runs": "A run of rough relaxations has up to four, with the time of all and the steps of the longest.", "run_times": ["rough r²SCAN relaxations of a search, in our DFT code, 22 runs (169 atoms): 89 to 687 s each on 8 vCPUs (AMD EPYC).", "rough r²SCAN bands, with their saddles and descents, in our DFT code, 45 runs (169 atoms): 199 to 3,695 s each on 8 vCPUs (AMD EPYC, Intel Xeon).", "r²SCAN saddle search and single point, in our DFT code, 7 runs (169 atoms): 336 to 503 s each on 8 vCPUs (AMD EPYC, AMD EPYC 9755).", "single points in HSE06, DD-PBE0, HISS, with the search for lower states, in our DFT code, 9 runs (169 atoms): 41 to 72 s each on one H200.", "HSE06 saddle search and single point, in our DFT code, 5 runs (169 atoms): 36 to 85 s each on one H200.", "r²SCAN relaxation and single point, in our DFT code, 5 runs (169 atoms): 262 to 306 s each on 8 vCPUs (AMD EPYC).", "HSE06 relaxation and single point, in our DFT code, 5 runs (169 atoms): 22 to 27 s each on one H200.", "the whole cell's rough r²SCAN force constants, by finite differences, in our DFT code, 6 runs (169 atoms): 199 to 303 s each on one H200.", "a rough r²SCAN saddle and its descents, in our DFT code (169 atoms): 508 s on 4 vCPUs (AMD EPYC).", "single points in HSE06, DD-PBE0, HISS, with the search for lower states, in our DFT code (169 atoms): 48 s on one H100.", "HSE06 saddle search and single point, in our DFT code (169 atoms): 32 s on one H100.", "the whole cell's rough r²SCAN force constants, by finite differences, in our DFT code, 2 runs (169 atoms): 206 to 227 s each on one H100.", "single points in r²SCAN, HSE06, DD-PBE0, HISS, with the search for lower states, in our DFT code, 2 runs (169 atoms): 43 to 44 s each on one H100."]}